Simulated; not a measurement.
{"formula": "CsBa2Ti2F11", "space_group": "I-4m2", "property": "refractive index and optical absorption", "method": {"name": "r²SCAN+U by independent particles, moved to HSE06's gap, without excitons, local fields, phonons or spin–orbit coupling", "program": "dft", "known_error": "We have no test on magnets, and in our tests on 54 other crystals with direct gaps over 1.2 eV, it missed the refractive index measured below the gap by 3% on average."}, "notes": ["In a magnet one shift for all transitions is crude, and those within an ion's own shell, which colour many such crystals, are missing.", "The onsets share the error of HSE06's gap. In our tests on 44 magnetic insulators of 3d metals, HSE06 missed the measured gap, mostly an edge of absorption, by 0.7 eV on average, and was usually too wide.", "Coordinates of k are in the reciprocal axes of the conventional cell.", "The remaining notes are on the crystal's structure and ground state.", "In our tests on five chlorides and bromides, the gap in r²SCAN with a U was up to 1.5 eV too narrow. We have tested no fluoride, whose gap may be several eV too narrow.", "r²SCAN+U can choose the wrong magnetic order, or give one to a crystal that really has none.", "A U can give moments to a compound with one d electron that really has none, as it does the metal SrVO₃, and VO₂, whose ions really pair.", "With a U, an order of the d orbitals can distort a crystal far more than it really does."], "caution": "Some of these results are doubtful; see the notes after them.", "structure": {"cell": {"a": 5.967, "c": 16.048}, "sites": [["Cs", "2a", 0, 0, 0], ["Ba", "2c", 0, 0.5, 0.25], ["Ba", "2d", 0, 0.5, 0.75], ["Ti", "4e", 0, 0, 0.3762], ["F", "2b", 0, 0, 0.5], ["F", "4e", 0, 0, 0.2515], ["F", "16j", 0.2276, 0.2343, 0.3642]], "relaxed_in": "r²SCAN+U (U = 1.4 eV on Ti)", "starting_structure": "a calculated one, made by putting other elements into a structure from the Materials Project or the Crystallography Open Database and relaxing it with the learned potential PET-OMat"}, "values": {"refractive_index_at_long_wavelengths": 1.51, "electronic_permittivity": 2.28, "refractive_index_at_589_nm": 1.53, "refractive_index_at_589_nm_by_polarisation": {"across c": 1.51, "along c": 1.55}, "birefringence_at_long_wavelengths": 0.019, "birefringence_at_589_nm": 0.041, "abbe_number": 30, "onset_of_direct_absorption_at_1_per_μm_eV": 3.26, "onset_above_band_gap_eV": 0.02, "onset_of_direct_absorption_at_10_per_μm_eV": 3.32, "direct_absorption_at_589_nm_per_μm": 0, "efficiency_of_an_ideal_solar_cell_0.5_μm_thick_by_direct_absorption_percent": 1.1}, "ground_state": {"method": "r²SCAN+U", "program": "dft", "energy_above_hull_meV_per_atom": 13, "magnetic_order": "ferromagnetic", "kind_of_order_is_decided_in_this_method": false}, "notes_on_the_results": {"notes": ["Every transition is moved up by 1.27 eV, which makes the least direct gap 3.26 eV, as in HSE06. The band gap in HSE06 is 3.24 eV, and without phonons nothing is absorbed between the two.", "The transition across r²SCAN+U's least direct gap, at the zone-boundary point k = (0, 0, 1), is forbidden or nearly so: its Kane energy 2|p|²/m is under 0.01 eV. No transition at that point up to 3.0 eV higher has a mean Kane energy of 1 eV. But absorption is strong just above that gap, so the transition across the least direct gap doesn't describe the edge.", "Some polarisation reaches 1 per μm at 3.26 eV, but from 3.47 to 7.46 eV none does, and only at 7.95 eV do they all. By axis, it is first reached at 7.93 eV across c and 3.26 eV along c. In between, the strongest absorption falls back to 0.00 per μm, at 3.60 eV.", "Up to 10 eV, the mean ε₂, smoothed by 0.1 eV, has peaks of 0.73 at 3.4 eV, 0.96 at 8.7 eV and 1.1 at 9.2 eV.", "A weaker band lies below the main absorption, and the onset at 1 per μm may be either's.", "The remaining notes are on the crystal's structure and ground state.", "The crystal's structure is within 0.1 Å of space group I4/mmm.", "The crystal's relaxation began in space group I4/mmm with 16 atoms in the primitive cell, and didn't keep that symmetry.", "The magnetic order is undecided, since the lowest states are too close to rank with confidence."]}, "run_times": {"this_property": ["HSE06 single point with band energies (16 atoms, 32 k-points, bands at 4 k-points, spin-polarised): 36 s on 16 vCPUs (AMD EPYC).", "r²SCAN+U single point with independent-particle optics (16 atoms, 200 k-points, 100-point k-mesh for the optics, 143 bands, k·p interpolation between the k-points, spin-polarised): 67 s on 16 vCPUs (Intel Xeon).", "r²SCAN+U single point with independent-particle optics (16 atoms, 200 k-points, 1 k-point for the optics, 45 empty bands, spin-polarised): 27 s on 16 vCPUs (AMD EPYC).", "Together these used 35 vCPU-minutes."]}}